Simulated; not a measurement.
{"formula": "C2H7IN6", "space_group": "Pna2_1", "property": "Bader charges", "method": {"name": "r²SCAN+rVV10, with Bader's analysis of the density", "program": "our DFT code", "known_error": "In our tests on over 100 crystals, our DFT code's and VASP's mean charges of an element differed by 0.01 e in the median, and by about 0.3 e at most, in perchlorates, where our DFT code's match a calculation with all the electrons."}, "notes": ["Sites are numbered by element in the order of the structure's list, and are given only where an element's atoms differ by 0.05 e or more.", "A Bader charge is not an oxidation state: in a salt it's usually smaller, and in an alloy it also counts how the atoms share the space.", "Our own script averages the atoms' charges, and gives any maximum of the density on a bond between two like atoms of a non-metal or metalloid to those atoms.", "The values leave out spin–orbit coupling.", "The remaining notes are on the crystal's structure and ground state.", "In a crystal of molecules, the gap in r²SCAN+rVV10 was typically 35 to 45% narrower than by G₀W₀ in our tests.", "With spin–orbit coupling a gap in r²SCAN+rVV10 is usually too narrow, so it needn't be nearer the real one than the gap without."], "structure": {"cell": {"a": 9.173, "b": 16.96, "c": 4.876}, "sites": [["C", "4a", 0.0886, 0.1559, 0], ["C", "4a", 0.1702, 0.8899, 0.4897], ["H", "4a", 0.0498, 0.4427, 0.2175], ["H", "4a", 0.0677, 0.2185, 1.0342], ["H", "4a", 0.1147, 0.5302, 0.1033], ["H", "4a", 0.1662, 0.8001, 0.2123], ["H", "4a", 0.1833, 0.1375, 0.1177], ["H", "4a", 0.1063, 0.1439, 0.7828], ["H", "4a", 0.1689, 0.3513, 0.7388], ["N", "4a", 0.026, 0.944, 0.7992], ["N", "4a", 0.0353, 0.8894, 0.5956], ["N", "4a", 0.1493, 0.9773, 0.8254], ["N", "4a", 0.1192, 0.4701, 0.0834], ["N", "4a", 0.2232, 0.847, 0.2894], ["N", "4a", 0.2407, 0.9456, 0.6349], ["I", "4a", 0.0688, 0.6793, 0.9764]], "relaxed_in": "r²SCAN+rVV10", "starting_structure": "a measured one from the Crystallography Open Database"}, "values": {"mean_charges_e": {"C": 1.02, "H": 0.31, "N": -0.58, "I": -0.7}, "charges_of_unlike_sites_e": {"C1": 0.28, "C2": 1.76, "H1": 0.43, "H2": 0.09, "H3": 0.44, "H4": 0.49, "H5": 0.12, "H6": 0.08, "H7": 0.49, "N1": -0.04, "N2": -0.87, "N3": -0.04, "N4": -0.7, "N5": -1.33, "N6": -0.51}, "mean_basin_volumes_Å3": {"C": 7.5, "H": 4.7, "N": 13.5, "I": 56.9}}, "ground_state": {"method": "r²SCAN+rVV10", "program": "our DFT code", "energy_above_hull_meV_per_atom": 281, "magnetic_order": "none"}, "notes_on_the_results": {"notes": ["The remaining notes are on the crystal's structure and ground state.", "Its volume ends 5% smaller and its cell's c ends 11% shorter than in the measured structure from which it began. The calculation leaves out thermal and zero-point expansion."]}, "run_times": {"this_property": ["Our DFT code, r²SCAN+rVV10 single point with Bader charges (64 atoms, 60 k-points): 53 s on 16 vCPUs (Intel Xeon)."]}}